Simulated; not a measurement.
{"formula": "TiSe2", "space_group": "P6_3mc", "property": "optical response and colour of a metal", "method": {"name": "r²SCAN+rVV10", "program": "dft", "known_error": "In our tests on 21 metals, its reflectance near 633 nm missed the measured one by 4 percentage points in the median, but by 19 to 28 in copper, TiN and AuAl₂, and in an earlier test by 38 in VN."}, "notes": ["The spectrum is that of independent particles, without local fields or spin–orbit coupling. The free electrons' damping isn't calculated, but taken as 0.1 eV. The transitions between bands are smeared by 0.1 eV, and their lifetimes, which would smooth peaks and dips, are left out.", "A reflectance is a flat surface's at normal incidence, and the colour is that of its mirror reflection in daylight. They and ε are means over polarisations. The film is free-standing and has that mean ε, and the sunlight is AM1.5G. The sphere is far smaller than the wavelength, and a value for a range is a mean over photon energy. The dip is the lowest clear local minimum from 390 to 750 nm, and its place is only rough.", "Local fields would change ε most for light polarised perpendicular to its layers.", "The lowest plasmon is taken as the first energy at which ε₁ rises through zero with an ε₂ under 2, or under 5 if that zero is sharp. The strongest peak of energy loss can lie far higher."], "caution": "The crystal's structure or ground state is in some doubt; see the notes after the results.", "values": {"unscreened_plasma_energy_of_free_electrons_eV": 1.54, "least_unscreened_plasma_energy_over_polarisations_eV": 0.22, "polarisation_of_plasmon_and_onset": "across c", "lowest_plasmon_eV": 6.97, "interband_onset_eV": 0.38, "reflectance_percent": {"450 nm": 29, "550 nm": 31, "633 nm": 48, "650 nm": 50}, "permittivity_at_633_nm": {"ε1": -0.74, "ε2": 8.7}, "dip_in_reflectance": {"wavelength_nm": 500, "reflectance_percent": 24}, "interband_ε2": {"0.5 eV": 4.2, "0.75 eV": 11, "1 eV": 12, "1.25 eV": 15, "1.5 eV": 27, "2 eV": 8.0, "3 eV": 6.4, "5 eV": 8.5}, "plasmonic_quality_−ε1/ε2_at_633_nm": 0.09, "colour_CIELAB": {"L*": 64, "a*": 16, "b*": 7, "C*": 17}, "sunlight_absorbed_by_an_opaque_piece_percent": 58, "daylight_through_a_10_nm_film_percent": 56, "width_of_hyperbolic_range_eV": 0.0, "absorption_of_a_small_sphere_in_water_um2_per_um3": {"400 to 700 nm": 15, "700 to 1350 nm": 3.5}, "mean_interband_ε2_from_800_to_2500_nm": 14}, "measured": ["Measured on TiSe2 (P-3m1): plasma energy 0.992 eV (single crystal, in the basal plane, 300 K, Drude-Lorentz fit to infrared reflectance)."], "structure": {"cell": {"a": 3.542, "c": 12.391}, "sites": [["Ti", "2b", "1/3", "2/3", 0], ["Se", "2a", 0, 0, 0.1232], ["Se", "2b", "1/3", "2/3", 0.3775]], "relaxed_in": "r²SCAN+rVV10", "starting_structure": "a calculated one from the Open Quantum Materials Database"}, "ground_state": {"method": "r²SCAN+rVV10", "program": "dft", "energy_above_hull_meV_per_atom": 6, "magnetic_order": "none"}, "notes_on_the_results": {"notes": ["The free electrons' plasma energy is 1.54 eV (1.9 across c and 0.2 along c). The plasmon is given for light polarised across c, where the crystal conducts best. That polarisation's ε₁ first rises through zero at 0.35 eV, but with an ε₂ of 8.1 that is too damped to count as a plasmon. The lowest zero that is sharp, or has little loss, is the plasmon at 6.97 eV. By axis, the lowest plasmons are: 6.97 eV (a zero at 0.35 eV is too damped) across c and 6.46 eV (a zero at 5.34 eV is too damped) along c.", "Up to 8 eV, the mean ε₂ of the transitions between bands has local peaks of 27 at 1.5 eV and 15 at 3.9 eV. For light polarised across c, the ε₂ of the transitions between bands first reaches 1 at 0.38 eV. A clear window, in which it stays under 1 just above the plasmon, is looked for only where the plasmon lies under 5 eV.", "At 633 nm, by axis, ε is −5.4 + 10i across c and 8.5 + 6.3i along c. Depending on the polarisation, it reflects 56% across c and 30% along c, a contrast of 26 points.", "Between 0.5 and 5 eV, a small sphere of it in water absorbs with its most prominent peak at 2.17 eV, where its cross-section for each volume is 24 μm² per μm³ and ε is −1.2 + 6.5i for the polarisation that absorbs most. By 5 eV that cross-section has risen further, to 61. The sphere's plasmon needs ε₁ near −3.5 and a small ε₂.", "From 3.97 eV to 4.76 eV, ε₁ is negative for one polarisation and positive for another, and that is the widest of several such stretches. But to count as hyperbolic it has to be larger in size than ε₂ in both, and no such range is 0.05 eV wide. Within that stretch it comes nearest at 4.24 eV, where ε is −1.4 + 9.7i across c and 3.1 + 10i along c.", "The remaining notes are on the crystal's structure and ground state.", "The crystal lies 6 meV per atom above another structure of this formula, in space group P-3m1."]}, "run_times": {"this_property": ["r²SCAN+rVV10 single point with independent-particle optics (6 atoms, 576 k-points, 94 bands, k·p interpolation between the k-points): 1.8 min on 4 vCPUs (Intel Xeon)."]}}